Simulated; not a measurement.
{"formula": "La3Al2TiO9", "space_group": "C2/m", "property": "refractive index and optical absorption", "method": {"name": "r²SCAN+U by independent particles, moved to HSE06's gap, without excitons, local fields, phonons or spin–orbit coupling", "program": "dft", "known_error": "We have no test on magnets, and in our tests on 54 other crystals with direct gaps over 1.2 eV, it missed the refractive index measured below the gap by 3% on average."}, "notes": ["In a magnet one shift for all transitions is crude, and those within an ion's own shell, which colour many such crystals, are missing. r²SCAN+U misplaces the f levels of La, so the transitions from or to them are unreliable.", "HSE06 can hold up moments and open a false gap in a compound that is really a metal, as many with one d electron or a mixed valence are.", "The onsets share the error of HSE06's gap. In our tests on seven magnetic oxides of Ti or V, HSE06's gap was 0.9 to 2.2 eV wider than the measured one.", "The remaining notes are on the crystal's structure and ground state.", "r²SCAN+U can choose the wrong magnetic order, or give one to a crystal that really has none.", "A U can give moments to a compound with one d electron that really has none, as it does the metal SrVO₃, and VO₂, whose ions really pair.", "With a U, an order of the d orbitals can distort a crystal far more than it really does."], "structure": {"cell": {"a": 9.456, "b": 5.38, "c": 6.712, "beta": 90.16}, "sites": [["La", "2a", 0, 0, 0], ["La", "4i", 0.3346, 0, 0.6716], ["Al", "4i", 0.3332, 0, 0.1612], ["Ti", "2c", 0, 0, 0.5], ["O", "2b", 0, 0.5, 0], ["O", "4e", 0.25, 0.25, 0], ["O", "4i", 0.1744, 0, 0.3267], ["O", "8j", 0.0842, 0.2547, 0.6781]], "relaxed_in": "r²SCAN+U (U = 1.4 eV on Ti)", "starting_structure": "a calculated one from the Alexandria database"}, "values": {"refractive_index_at_long_wavelengths": 2.19, "electronic_permittivity": 4.81, "refractive_index_at_589_nm": 2.36, "refractive_index_at_589_nm_by_polarisation": {"at 29° from c": 2.23, "at 29° from a": 2.37, "along b": 2.47}, "birefringence_at_long_wavelengths": 0.054, "birefringence_at_589_nm": 0.244, "abbe_number": null, "onset_of_direct_absorption_at_1_per_μm_eV": 1.78, "onset_above_band_gap_eV": 0.53, "onset_of_direct_absorption_at_10_per_μm_eV": 5.35, "direct_absorption_at_589_nm_per_μm": 3.1, "efficiency_of_an_ideal_solar_cell_0.5_μm_thick_by_direct_absorption_percent": 19.1}, "ground_state": {"method": "r²SCAN+U", "program": "dft", "energy_above_hull_meV_per_atom": 37, "magnetic_order": "antiferromagnetic"}, "notes_on_the_results": {"notes": ["Every transition is moved up by 0.57 eV, which makes the least direct gap 1.40 eV, as in HSE06. The band gap in HSE06 is 1.25 eV, and without phonons nothing is absorbed between the two.", "The transition across r²SCAN+U's least direct gap is forbidden or nearly so: its Kane energy 2|p|²/m is under 0.01 eV. No transition at that point up to 3.0 eV higher has a mean Kane energy of 1 eV.", "Direct absorption that is under 1 per μm, but can still matter in a thick piece, begins at the least direct gap of 1.40 eV.", "Some polarisation reaches 1 per μm at 1.60 eV, and at 1.89 eV all of them do, a spread of 0.29 eV. The first polarisation lies at 21° from c and the last at 27° from a, 84° apart.", "Up to 8 eV, the mean ε₂, smoothed by 0.1 eV, has peaks of 1.5 at 2.3 eV, 0.26 at 4.5 eV and 5.9 at 6.3 eV.", "Light of 589 nm lies above the direct gap, so the index there is the real part of a complex one, which we haven't tested and which can change fast with the wavelength. The mean index doesn't rise from 656 nm to 486, where it is 2.36 and 1.97, so it has no Abbe number.", "The mean indices, the absorption, its onsets and the efficiency are from n and k averaged over the three principal polarisations, whose permittivities are the eigenvalues of the complex tensor. The electronic permittivity is the mean of those eigenvalues in the static limit, and so needn't be the mean index squared. At 589 nm the three polarisations have indices of 2.23, 2.37 and 2.47, and coefficients 4πk/λ of 1.5, 3.7 and 4.0 per μm. The onsets that are given for single polarisations are for linear ones, which needn't be these. Where the polarisations differ much, a real film or powder can be far from their mean, depending on its grains' size and orientation.", "Sunlight (AM1.5G) offers 37.7 mA/cm² above the band gap of 1.25 eV, of which a film 500 nm thick on a mirror, with no reflection at its front, absorbs 22.1 by direct transitions. With only the radiative loss of a perfect absorber with that gap, a film's efficiency would be 19.1%.", "The remaining notes are on the crystal's structure and ground state.", "The crystal's relaxation began in space group P-3m1 with 15 atoms in the primitive cell, and didn't keep that symmetry."]}, "run_times": {"this_property": ["HSE06 single point with band energies (30 atoms, 30 k-points, bands at 5 k-points, spin-polarised): 79 s on 16 vCPUs (AMD EPYC).", "r²SCAN+U single point with independent-particle optics (30 atoms, 144 k-points, 266 bands, k·p interpolation between the k-points, spin-polarised): 2.5 min on 16 vCPUs (AMD EPYC).", "r²SCAN+U single point with independent-particle optics (30 atoms, 144 k-points, 1 k-point for the optics, 120 empty bands, spin-polarised): 49 s on 16 vCPUs (AMD EPYC).", "Together these used 74 vCPU-minutes."]}}